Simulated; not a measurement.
{"step": "MoF5* → MoF4* + F*", "face": "Mo(111)", "about": "Part of a network of reactions for the thermal atomic layer deposition of Mo on itself. The slab was cut from the crystal at rev-vdW-DF2's lattice (a = 3.149 Å), and is 9.7 Å thick, with its lowest 50% of atoms held. In rev-vdW-DF2 its surface energy is 8% above that of the lowest face that was tried, (110). In rev-vdW-DF2's tests of this slab with Cl, CO and an adatom, a finer k-mesh than the energies' moved an energy of adsorption by up to 0.03 eV (1.5%), a wider cell (where the site was the same) by 0.010 eV (0.6%), and more held layers by 0.06 eV (3.7%), where the percentages are of those energies' mean size.", "method": "Plane-wave PAW DFT in our DFT code. rev-vdW-DF2 made the structures and vibrations, from starts that learned potentials proposed, and r²SCAN+rVV10, optB88-vdW and RPBE are single points on those structures. optB88-vdW is close kin to rev-vdW-DF2, so their agreement shows little, and RPBE has no dispersion, so it binds large fragments too weakly. A star marks what is adsorbed. Each fragment is alone in its cell on a clean face, where a film that grows is crowded and rough. Energies are electronic, with no zero-point energy unless they say so. The slab is Mo84, with its lowest 42 atoms held, in a cell of 1.20 nm² by 25 Å, with a dipole correction. Its k-mesh is 2×2 shifted for structures and 3×3 shifted for energies, which are extrapolated from a Gaussian smearing of 0.2 eV. Each energy had a search for lower electronic states. rev-vdW-DF2's also tested for a magnet, and the other methods have spin only where it found one. Wavenumbers are with the slab held still, so by the reduced mass the stretch of a bond to one of its atoms is too low, by up to about half where that atom is much the lighter. Reactants and products are each at their lowest found, and apart, from runs that aren't among those timed here. For a metal complex that any cycle doses, a whole silane, H2, O2, O3 and N2O, that is only among the forms in which it lands from the gas. Free molecules and solids were relaxed in rev-vdW-DF2 too, in cells and meshes of their own, and each method has one cutoff for them and the slab. Atoms count as bonded within 1.22 times the sum of their covalent radii plus 0.1 Å, and hollows of different stacking aren't told apart.", "search": "The learned potential PET-MAD began 18 scans and 40 guesses with the bonds half made, and refined the lowest, which it also tried at 24 other places. Another learned potential climbed from 32 copies of the lowest tops. DFT tried 3 of the lowest paths, and a lower one may exist. Moves between sites and conformers are taken to be faster than the step. One calculator jumped between all these structures, which is the likely cause of any warning on its trajectory's energy.", "known_errors": ["Against 15 barriers of small molecules on Ru, Rh, Ir and NiAl, derived from measurements (three are those of functionals that match molecular beams, one of them RPBE), the mean absolute error was 0.41 eV (46% of the mean size) in rev-vdW-DF2, 0.50 (55%) in r²SCAN+rVV10, 0.35 (39%) in optB88-vdW and 0.16 (18%) in RPBE. On average rev-vdW-DF2 put the 7 from the gas 0.56 eV (77%) too low, the 5 splittings on the surface 0.29 eV (31%) too low and the 3 recombinations 0.28 eV (22%) too high. In rev-vdW-DF2, 29 differences between them of over 0.2 eV (0.87 on average) were 58% off, and 86% had the right sign. So rev-vdW-DF2 missed our pass mark (0.2 eV and 25%, with differences under 50% off and 85% right in sign). RPBE met it. Trends between faces are barely tested. No measured case had a halogen, a precursor or a large ligand, or was on Mo or a silicide.", "In all 26 whole reactions that were checked against tabulated enthalpies (of metal halides, carbonyls and RuO₄), all four methods put the way from the gaseous precursor to the film too far uphill, by a mean 1.6 to 1.9 eV a molecule (47% to 57% of the mean size). Their spread doesn't show this error, and how it's shared among the steps is unknown.", "A random 162 steps were searched again on PET-MAD alone, about three times as hard and from another seed. In rev-vdW-DF2 its top was over 0.1 eV lower (about 14% of a typical barrier) in 24, and that much higher in 11. Only 10 of the lower ones were converged saddles that lead to the products, and those were at most 0.5 eV lower.", "As a test of the program alone, VASP made r²SCAN+rVV10 single points on the same structures for 1099 steps of smaller fragments without spin. Its barriers differed from our DFT code's by a mean 0.004 eV (0.6% of their mean size), and by at most 0.03."], "outcome": "On the lowest proposed path DFT found no saddle, and its start relaxed straight to the products. The top is no stationary point: DFT relaxed it with its reacting coordinates held where PET-MAD's path was highest, and with springs on any other bond within the adsorbate that was about to part.", "top_above_the_reactants_eV": {"rev-vdW-DF2": 0.1, "r²SCAN+rVV10": 0.13, "optB88-vdW": 0.12, "RPBE": 0.15, "range": "0.05 eV, 40% of their mean size (0.03 eV without RPBE)"}, "top_above_the_free_molecule_eV": {"rev-vdW-DF2": -4.85, "r²SCAN+rVV10": -5.49, "optB88-vdW": -4.88, "RPBE": -3.31, "range": "2.18 eV, 47% of their mean size (0.64 eV without RPBE)", "signs": "agree"}, "rates": {"about": "By transition-state theory, at kT/h over the highest in free energy of the top and the two sides, with no tunnelling, diffusion or count of equivalent paths. Where two fragments meet, a constant is per site, and is to be multiplied by both coverages. The adsorbate's atoms vibrate harmonically on a rigid slab, with imaginary modes and those under 50 cm⁻¹ raised to that, which understates the entropy of what is loosely bound.", "°C": [200, 300, 400], "forward": "In every method its free energy only falls, so it's at the theory's ceiling of kT/h, about 1e13 per s.", "from_the_gas": {"about": "Of an ideal gas that is trapped at every collision, and then either leaves or takes this step, on 15 sites a nm².", "collisions_per_site_and_s_at_10_Pa": [5800.0, 5300.0, 4900.0], "log10_chance_per_collision": {"rev-vdW-DF2": [0.0, 0.0, 0.0], "r²SCAN+rVV10": [0.0, 0.0, 0.0], "optB88-vdW": [0.0, 0.0, 0.0], "RPBE": [0.0, 0.0, 0.0], "range": [0.0, 0.0, 0.0], "range_without_RPBE": [0.0, 0.0, 0.0]}}}, "in_rev-vdW-DF2": {"apart": {"MoF5*": "Mo to 7 Mo; F to 2 Mo (×2); F to 1 Mo (×2)", "F*": "F to 1 Mo"}, "along_the_path": {"top": {"eV_against_the_top_on_the_structures_mesh": 0.0, "parting_Mo1–F4_Å": 2.44, "bonded": "Mo to 7 Mo; F to 1 Mo (×3); F to 2 Mo (×2)"}, "after": {"eV_against_the_top_on_the_structures_mesh": -2.18, "parting_Mo1–F4_Å": 3.59, "bonded": "Mo to 7 Mo; F to 1 Mo (×3); F to 2 Mo (×2)"}}, "at_the_top": {"bonds_to_the_slab_Å": {"Mo1–Mo(s)": [2.45, 2.62, 2.71, 2.89, 2.9, 3.09, 3.14], "F2–Mo(s)": [1.99], "F3–Mo(s)": [2.16, 2.4], "F4–Mo(s)": [2.08], "F5–Mo(s)": [2.03], "F6–Mo(s)": [2.16, 2.29]}, "own_bonds_Å": {"Mo1–F2": 2.38, "Mo1–F3": 2.22, "Mo1–F4": 2.44, "Mo1–F5": 2.2, "Mo1–F6": 2.43}, "bader_charge_e": -2.51, "bader_charges_e": {"Mo1": 0.94, "F2": -0.66, "F3": -0.7, "F4": -0.71, "F5": -0.67, "F6": -0.71}, "work_function_eV": {"clean": 4.27, "with_it": 4.98}, "d_band_centre_of_the_bonded_atoms_when_clean_eV": -0.17, "largest_move_of_a_slab_atom_Å": 0.21, "wavenumbers_cm-1": "166i 88i 18 74 85 118 137 170 203 208 215 222 244 357 378 405 442 467", "structure_Å": "Mo1 0.00 0.00 0.92; F2 -1.07 1.78 2.10; F3 -2.07 -0.55 1.51; F4 1.43 1.92 1.41; F5 1.80 -0.56 2.06; F6 -0.13 -2.37 1.45; Mo(s) -0.07 -0.15 -1.52; Mo(s) 1.62 1.79 -0.66; Mo(s) -2.63 0.34 -0.65; Mo(s) 0.77 -2.61 -0.63; Mo(s) -1.77 -2.13 0.07; Mo(s) -0.95 2.33 0.20; Mo(s) 2.52 -0.68 0.17"}}, "notes": ["MoF4* has no energy, as it relaxed to MoF3* + F*.", "Past the top further bonds part, to give MoF3* + 2 F*, so the path doesn't end at the equation's products, and any backward rate follows only from detailed balance."], "doubts": ["Some of these results are doubtful; see the notes after them."], "notes_on_the_results": {"doubts": ["On PET-MAD the molecule broke as it landed in 55 of 112 tries, so it probably also has a faster way to split than this one."]}, "run_times": ["a search for a fragment's poses with the learned potential PET-MAD (90 atoms): 711 s on 16 vCPUs (Intel Xeon).", "a search for a step's saddles with the learned potential PET-MAD (90 atoms): 729 s on 16 vCPUs (Intel Xeon).", "rev-vdW-DF2 search for a saddle and its ends in our DFT code, with the learned potential PET-MAD choosing the steps, 2 runs (90 atoms): 1,682 to 2,336 s each on 16 vCPUs (Intel Xeon).", "rev-vdW-DF2 relaxation of a slab in our DFT code (84 atoms): 71 s on 16 vCPUs (Intel Xeon).", "rev-vdW-DF2 single point on a slab in our DFT code, with a search for lower electronic states, 3 runs (84 to 90 atoms): 55 to 929 s each on 16 vCPUs (AMD EPYC, Intel Xeon).", "r²SCAN+rVV10 single point on a slab in our DFT code, with a search for lower electronic states, 2 runs (84 to 90 atoms): 183 to 256 s each on 16 vCPUs (AMD EPYC).", "optB88-vdW single point on a slab in our DFT code, with a search for lower electronic states, 2 runs (84 to 90 atoms): 75 to 81 s each on 16 vCPUs (AMD EPYC, Intel Xeon).", "RPBE single point on a slab in our DFT code, with a search for lower electronic states, 2 runs (84 to 90 atoms): 71 to 168 s each on 16 vCPUs (AMD EPYC, Intel Xeon).", "searches for saddles and their ends with a learned potential, and not DFT (90 atoms): 42 s on one shared H100.", "rev-vdW-DF2 force constants of an adsorbate by finite differences in our DFT code (90 atoms): 726 s on 16 vCPUs (AMD EPYC)."]}